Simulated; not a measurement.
{"formula": "Mn2Ta9S6", "space_group": "P-62m", "property": "electric field gradients and quadrupole couplings", "method": {"name": "r²SCAN", "program": "dft", "known_error": "In our tests on 74 crystals, none a known magnet or with a U, 83 quadrupole couplings lay typically 10% from the measured ones, but small ones can be far off, and in four salts with nearly degenerate d orbitals Fe's Mössbauer splittings were mostly 1.6 to 3 times too large."}, "notes": ["The gradients are for atoms at rest. Vzz is the tensor's principal value of largest size. A coupling is the size of eQVzz/h, for the isotope's tabulated quadrupole moment Q (Stone, IAEA, INDC(NDS)-0833, 2021). A site's number counts its element's sites in the structure's order.", "Spin–orbit coupling is left out, which can move the gradients at and beside Ta. In our tests it moved some heavy elements' by next to nothing, and Bi's in Bi₂Se₃ by over half.", "The remaining notes are on the crystal's structure and ground state.", "r²SCAN can give a metal moments that are too large, or that the real one lacks, and can choose the wrong order."], "caution": "Some of these results are doubtful; see the notes after them.", "structure": {"cell": {"a": 10.389, "c": 3.277}, "sites": [["Mn", "2c", "1/3", "2/3", 0], ["Ta", "3f", 0.4597, 0, 0], ["Ta", "6k", 0.1986, 0.7367, 0.5], ["S", "3f", 0.7067, 0, 0], ["S", "3g", 0.2779, 0, 0.5]], "relaxed_in": "r²SCAN", "starting_structure": "a guess, made by putting other elements into another crystal's structure, and relaxing or resizing it with learned potentials"}, "values": {"sites": {"Mn": {"Vzz_1e21_V_per_m2": 5.38, "asymmetry": 0.05, "Vzz_axis": "along c", "isotope": "55Mn", "quadrupole_coupling_size_MHz": 42.9, "highest_NQR_line_MHz": 12.9}, "Ta1": {"Vzz_1e21_V_per_m2": -7.85, "asymmetry": 0.27, "isotope": "181Ta", "quadrupole_coupling_size_MHz": 602, "highest_NQR_line_MHz": 128}, "Ta2": {"Vzz_1e21_V_per_m2": 8.78, "asymmetry": 0.82, "isotope": "181Ta", "quadrupole_coupling_size_MHz": 673, "highest_NQR_line_MHz": 134}, "S1": {"Vzz_1e21_V_per_m2": 1.07, "asymmetry": 0.6, "isotope": "33S", "quadrupole_coupling_size_MHz": 1.79, "highest_NQR_line_MHz": 0.947}, "S2": {"Vzz_1e21_V_per_m2": 1.6, "asymmetry": 0.45, "isotope": "33S", "quadrupole_coupling_size_MHz": 2.68, "highest_NQR_line_MHz": 1.39}}}, "ground_state": {"method": "r²SCAN", "program": "dft", "energy_above_hull_meV_per_atom": 35, "magnetic_order": "antiferromagnetic"}, "notes_on_the_results": {"notes": ["At Mn, a coarser mesh of k-points changes the gradient by 7%.", "By Löwdin's projections, Mn's d orbitals hold 5.93 electrons, and dxy + dx²−y² − (dxz + dyz)/2 − dz² is −0.04, with z along the axis of Vzz. These counts move charge from anions to cations, so they compare only between sites with like neighbours, and to about 0.03 electron. A positive imbalance makes Vzz more positive, but uneven p orbitals, which aren't counted, often outweigh it.", "At Ta1, Ta2, S1 and S2, a coarser mesh of k-points may change the gradient by up to a quarter, or by 0.04 × 10²¹ V/m² where it is small.", "The gradients are those of the magnetic state, whose order, uneven filling of the orbitals or slight distortion can give a site a gradient or an asymmetry that the structure's symmetry forbids. Where it makes a site's atoms differ, the largest is given. Vzz runs from −7.85 to −7.40 at Ta1, from +8.52 to +8.78 at Ta2 and from +0.96 to +1.07 at S1. An NQR line leaves out the hyperfine field of that order, which would split it.", "Where the asymmetry is near 1, Vzz's sign and axis say little."]}, "run_times": {"this_property": ["r²SCAN single point with electric field gradients, 2 runs (34 atoms, spin-polarised): 4.6 min (96 k-points) and 9.1 min (176 k-points) on 16 vCPUs (AMD EPYC).", "r²SCAN single point (34 atoms, 270 k-points, spin-polarised): 14 min on 16 vCPUs (AMD EPYC).", "Together these used 7.4 vCPU-hours."]}}